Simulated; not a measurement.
{"formula": "MnSbO4", "space_group": "Pbcn", "property": "orbital make-up of the electronic states", "method": {"name": "r²SCAN+U (U = 1.7 eV on Mn), with Löwdin's projections of the states", "program": "our DFT code", "known_error": "In our tests on eleven compounds of Cr to Ni, VASP's U, which acts on other orbitals than our DFT code's, gave the d states 1 to 9 points more of the valence edge, in one made the lowest empty state another band's, and moved the d states' centre up by up to 0.4 eV and the anion's p down by up to 0.6 in the five where those were compared, while another choice of orbitals often changes a share by 10 to 60% of itself."}, "notes": ["Our DFT code projects the states on free atoms' orbitals, made orthogonal by Löwdin's method, and our own script averages over energy, so counts and shares are approximate.", "A shell's centre is the mean energy of the middle 80% of its filled states, over all its element's atoms, and its marks are the means around their 10% and 90% points. Its count includes its share of the bonds, so a formally empty shell has one too.", "What a shell has below the lowest energy that is counted, as in the 2s bands of N, O and F, is left out, so its count can be short.", "Energies are from the valence-band top, and states are counted down to −12 eV, or −17 for Sb 5s. A shell may have gaps between its marks, so its centre is a mean and needn't be a level. Weight in a distant band can pull a mark far out, and the centre too.", "The U lowers the filled states of the shell that it acts on and raises the empty ones, so these figures depend on its size.", "The shares of the highest filled and the lowest empty state are means over any states that are degenerate with them. Those within 0.3 eV can differ, since a flatter band nearby can outweigh that state.", "The rest of the states lies in shells that aren't named, such as most elements' outer s, or in no orbital, as between the atoms. Most metals' empty p shells aren't projected on, so their neighbours' counts and shares take in part of that weight.", "These states are calculated without spin–orbit coupling, which would split Sb 5p.", "The remaining notes are on the crystal's structure and ground state.", "In our tests on oxides, the gap in r²SCAN with a U missed measured ones by 0.5 eV on average, and was about as often too wide as too narrow.", "r²SCAN+U can choose the wrong magnetic order, or give one to a crystal that really has none."], "caution": "The crystal's structure or ground state is in some doubt; see the notes after the results.", "structure": {"cell": {"a": 4.654, "b": 5.591, "c": 10.274}, "sites": [["Mn", "4a", 0, 0, 0], ["Sb", "4c", 0, 0.2957, 0.25], ["O", "8d", 0.1994, 0.2554, 0.0832], ["O", "8d", 0.2349, 0.0278, 0.3293]], "relaxed_in": "r²SCAN+U (U = 1.7 eV on Mn)", "starting_structure": "a calculated one from the Alexandria database"}, "values": {"filled_shells": {"Mn 3d": {"electrons_per_atom": 4.9, "centre_eV": -3.71, "lower_mark_eV": -5.8, "upper_mark_eV": -0.9}, "Sb 5s": {"electrons_per_atom": 0.7, "centre_eV": -9.12, "lower_mark_eV": -10.3, "upper_mark_eV": -5.8}, "Sb 5p": {"electrons_per_atom": 1.0, "centre_eV": -5.83, "lower_mark_eV": -7.7, "upper_mark_eV": -3.4}, "O 2p": {"electrons_per_atom": 5.1, "centre_eV": -3.6, "lower_mark_eV": -6.8, "upper_mark_eV": -1.4}}, "shares_within_0.3_eV_of_the_valence_band_top_percent": {"O 2p": 51, "Mn 3d": 43, "Sb 5p": 1, "the rest": 5}, "shares_within_0.3_eV_of_the_conduction_band_bottom_percent": {"Mn 3d": 56, "O 2p": 32, "Sb 5p": 2, "Sb 5s": 2, "the rest": 9}, "shares_of_the_highest_filled_state_percent": {"O 2p": 57, "Mn 3d": 39, "Sb 5p": 1, "the rest": 3}, "shares_of_the_lowest_empty_state_percent": {"Mn 3d": 57, "O 2p": 29, "Sb 5p": 2, "Sb 5s": 2, "the rest": 10}, "other_spins_edge_below_the_valence_band_top_eV": 1.26, "other_spins_edge_above_the_conduction_band_bottom_eV": 1.21, "top_and_bottom_have_opposite_spins": false}, "ground_state": {"method": "r²SCAN+U", "program": "our DFT code", "energy_above_hull_meV_per_atom": 11, "magnetic_order": "ferromagnetic", "kind_of_order_is_decided_in_this_method": false}, "notes_on_the_results": {"notes": ["The remaining notes are on the crystal's structure and ground state.", "The crystal lies 11 meV per atom above another structure of this formula, one built by analogy with a form of CrSbO₄, in space group Cmmm.", "The magnetic order is undecided, since the lowest states are too close to rank with confidence.", "The gap depends on the order: in r²SCAN+U and on the same k-points, another state, with opposed spins and no net moment, has a gap that is 0.23 eV wider.", "The electrons with a U may settle in several states, and this is the lowest that a search found in this cell."]}, "run_times": {"this_property": ["Our DFT code, r²SCAN+U single point with density of states (24 atoms, 126 k-points, 720-point k-mesh for the density of states, spin-polarised): 80 s on 16 vCPUs (AMD EPYC)."]}}